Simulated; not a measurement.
{"formula": "C8H8S4", "space_group": "P2_1/c", "property": "orbital make-up of the electronic states", "method": {"name": "r²SCAN+rVV10, with Löwdin's projections of the states", "program": "our DFT code", "known_error": "In our tests on 61 crystals, our DFT code and VASP agreed within 0.05 eV on a centre and 1 point on a share nine times in ten, but another choice of orbitals often changes a share by 10 to 60% of itself, and typically moves a centre by 0.1 eV, or by 0.3 for an early metal's d and 0.7 for a metal's p."}, "notes": ["Our DFT code projects the states on free atoms' orbitals, made orthogonal by Löwdin's method, and our own script averages over energy, so counts and shares are approximate.", "A shell's centre is the mean energy of the middle 80% of its filled states, over all its element's atoms, and its marks are the means around their 10% and 90% points. Its count includes its share of the bonds, so a formally empty shell has one too.", "Energies are from the valence-band top, and states are counted down to −12 eV, or −17 for C 2p and S 3p. A shell may have gaps between its marks, so its centre is a mean and needn't be a level. Weight in a distant band can pull a mark far out, and the centre too.", "The shares of the highest filled and the lowest empty state are means over any states that are degenerate with them. Those within 0.3 eV can differ, since a flatter band nearby can outweigh that state.", "The rest of the states lies in shells that aren't named, such as most elements' outer s, or in no orbital, as between the atoms.", "The remaining notes are on the crystal's structure and ground state.", "In a crystal of molecules, the gap in r²SCAN+rVV10 was typically 35 to 45% narrower than by G₀W₀ in our tests."], "structure": {"cell": {"a": 9.198, "b": 10.12, "c": 10.291, "beta": 101.59}, "sites": [["C", "4e", 0.0221, 0.1258, 0.3775], ["C", "4e", 0.0896, 0.6983, 0.085], ["C", "4e", 0.1555, 0.1873, 0.0258], ["C", "4e", 0.2289, 0.5305, 0.1987], ["C", "4e", 0.2343, 0.6451, 0.1282], ["C", "4e", 0.3544, 0.0559, 0.7611], ["C", "4e", 0.369, 0.7056, 0.0911], ["C", "4e", 0.3797, 0.6723, 0.9481], ["H", "4e", 0.2783, 0.7002, 0.8783], ["H", "4e", 0.335, 0.1591, 0.7311], ["H", "4e", 0.3631, 0.6869, 0.6019], ["H", "4e", 0.3733, 0.052, 0.8696], ["H", "4e", 0.3961, 0.5662, 0.9371], ["H", "4e", 0.4558, 0.024, 0.731], ["H", "4e", 0.4693, 0.6735, 0.1598], ["H", "4e", 0.4719, 0.7252, 0.9193], ["S", "4e", 0.0331, 0.6672, 0.4847], ["S", "4e", 0.0482, 0.0122, 0.7098], ["S", "4e", 0.2005, 0.1819, 0.4313], ["S", "4e", 0.2828, 0.0886, 0.1132]], "relaxed_in": "r²SCAN+rVV10", "starting_structure": "a measured one from the Crystallography Open Database"}, "values": {"filled_shells": {"C 2p": {"electrons_per_atom": 3.1, "centre_eV": null, "lower_mark_eV": null, "upper_mark_eV": -2.2}, "H 1s": {"electrons_per_atom": 0.7, "centre_eV": -5.26, "lower_mark_eV": -9.6, "upper_mark_eV": -3.3}, "S 3p": {"electrons_per_atom": 4.0, "centre_eV": -3.79, "lower_mark_eV": -8.5, "upper_mark_eV": -0.6}}, "shares_within_0.3_eV_of_the_valence_band_top_percent": {"S 3p": 51, "C 2p": 45, "H 1s": 2, "the rest": 2}, "shares_within_0.3_eV_of_the_conduction_band_bottom_percent": {"S 3p": 46, "C 2p": 45, "H 1s": 1, "the rest": 8}, "shares_of_the_highest_filled_state_percent": {"S 3p": 52, "C 2p": 45, "H 1s": 2, "the rest": 1}, "shares_of_the_lowest_empty_state_percent": {"C 2p": 46, "S 3p": 45, "H 1s": 2, "the rest": 8}}, "ground_state": {"method": "r²SCAN+rVV10", "program": "our DFT code", "energy_above_hull_meV_per_atom": 143, "magnetic_order": "none"}, "notes_on_the_results": {"notes": ["Part of C 2p lies far down, among the s bands, which pull its lower mark down to −12.3 eV, and can pull its centre too, which comes out at −5.92 eV, so neither is given as a value.", "The remaining notes are on the crystal's structure and ground state.", "Its volume ends 8% smaller than in the measured structure from which it began. The calculation leaves out thermal and zero-point expansion."]}, "run_times": {"this_property": ["Our DFT code, r²SCAN+rVV10 single point with density of states (80 atoms, 3×3×3 k-mesh, 6×6×6 k-mesh for the density of states): 3.5 min on 16 vCPUs (Intel Xeon)."]}}